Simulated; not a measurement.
{"formula": "MnAs", "space_group": "P6_3/mmc", "property": "relaxed structure and ground state", "method": {"name": "optB88-vdW", "program": "VASP 6.6.1", "in_general": "The crystal is relaxed with density functional theory in VASP, a plane-wave PAW code, using optB88-vdW, a nonlocal van der Waals functional, with spin. DFT starts from a learned potential's guess (PET-MAD or PET-OMat) where that lies near the starting structure, and from the starting structure too where the guess goes far. A few collinear magnetic orders are tried wherever a moment survives, and the relaxation keeps the starting symmetry unless such an order lowers it. All this is at 0 K, for perfectly ordered crystals, without zero-point energy, spin–orbit coupling or a Hubbard U. VASP gives the energies, forces and stresses, and our own optimiser moves the atoms and the cell, with the stress corrected for the finite cutoff.", "caveats": ["This functional's exchange is a GGA's, which makes a magnetic insulator's gap far too narrow, or closes it. In our test rev-vdW-DF2 gave NiCl₂ 1.0 eV, where HSE06 gave 4.2.", "It is sometimes given in P6₃mc, a subgroup of this structure's P6₃/mmc."]}, "notes": ["This functional's exchange is a GGA's, which makes a magnetic insulator's gap far too narrow, or closes it. In our test rev-vdW-DF2 gave NiCl₂ 1.0 eV, where HSE06 gave 4.2."], "caution": "Some of these results are doubtful; see the notes after them.", "structure": {"cell": {"a": 3.661, "c": 5.51}, "sites": [["Mn", "2a", 0, 0, 0], ["As", "2c", "1/3", "2/3", 0.25]], "relaxed_in": "optB88-vdW", "starting_structure": "a measured one from the Crystallography Open Database", "before_relaxation": {"space_group": "P6_3/mmc", "cell": {"a": 3.71, "c": 5.691}, "sites": [["Mn", "2a", 0, 0, 0], ["As", "2c", "1/3", "2/3", 0.25]]}}, "values": {"volume_Å3_per_atom": 15.99, "density_g_per_cm3": 6.74, "formation_energy_eV_per_atom": -0.234, "band_gap_eV": 0.0, "magnetic_order": "ferromagnetic", "net_spin_moment_μB_per_formula_unit": 2.87, "largest_atomic_spin_moment_μB": 2.87}, "measured": ["Measured at an unlisted temperature: a = 3.710 Å and c = 5.691 Å (Wyckoff, Crystal Structures, volume 1, 1963; COD 9008898). That cell is probably in the old kX units, and so may be 0.2% too short. The relaxed volume is 5.7% smaller."], "notes_on_the_results": {"notes": ["Relaxed MnAs: space group P6_3/mmc, 4 atoms in the primitive cell, 15.99 Å³ per atom, 6.74 g/cm³", "Neighbours: Mn has 6 As at 2.52 Å and 2 Mn at 2.76 Å [MnAs₆ octahedron, angles 87 to 93°]. As has 6 Mn at 2.52 Å.", "Formation energy: −0.234 eV per atom, from antiferromagnetic γ-Mn (space group I4/mmm, not its usual form) and grey As (space group R-3m).", "Magnetism: undecided, since the lowest states are too close to rank with confidence. One has opposed spins and no net moment, and the results here are for another, which is ferromagnetic, with a net moment of 2.87 μB per formula unit (μ₀M = 1.047 T). The moments within atomic spheres, whose radii are about 0.4 of each atom's shortest bond and so grow with it, are Mn 2.87, As −0.11 μB.", "This is the lowest state found from ten collinear starts. On the structure relaxed from parallel spins, rougher runs with fewer k-points give the states these energies in meV per Mn, by the share of Mn–Mn pairs that are opposed: parallel, 0; half at 2.75 Å, none at 3.66 Å and none at 6.33 Å, +5.3; none at 2.75 Å, 1/3 at 3.66 Å and 2/3 at 6.33 Å, +18.8; none at 2.75 Å, 2/3 at 3.66 Å and 2/3 at 6.33 Å, +47; all at 2.75 Å, none at 3.66 Å and none at 6.33 Å, +59. With each relaxed and with the full k-points, the best other state lies 3.6 meV per Mn higher. The best other state turns over less often than the simplest orders do, as with two layers up and two down, or unevenly, as with one spin in four. The lowest of those simplest orders lies at +31 meV per Mn with the full k-points. The list leaves out further states, from +51 up.", "Band gap (optB88-vdW): none, so it is a metal. The density of states at the Fermi level, averaged over about 0.1 eV, is 0.70 per eV per atom. Its spin polarisation is 30%, in favour of the minority spin."]}, "run_times": {"this_calculation": ["The learned potential PET-OMat, first guess at the structure, which DFT may not use (4 atoms): 8 s on 4 vCPUs (Intel Xeon).", "VASP, optB88-vdW single point, 11 runs: from 23 s (4 atoms, 486 k-points, light settings) to 3.6 min (8 atoms, 300 k-points, spin-polarised, light settings) on 16 vCPUs, summing to 16 min.", "VASP, optB88-vdW single point, 3 runs (16 atoms, 216 k-points, spin-polarised, light settings): 3.3 to 4.1 min each on 32 vCPUs, summing to 11 min.", "The learned potential PET-OMat, finite-difference Hessian to precondition DFT's relaxation, 6 runs: from 7 s to 9 s (both of those: 4 atoms) on 4 vCPUs (Intel Xeon), summing to 48 s.", "VASP, optB88-vdW relaxation, 6 runs (spin-polarised): from 2.3 min (4 atoms, 384 k-points, 4 steps) to 7.8 min (8 atoms, 144 k-points, 5 steps) on 16 vCPUs, summing to 32 min.", "VASP, optB88-vdW single point with band energies (4 atoms, 2,250 k-points, bands at 152 k-points, spin-polarised): 3.1 min on 16 vCPUs (AMD EPYC).", "Together these used 20 vCPU-hours."]}}